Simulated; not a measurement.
{"formula": "CsBiTeO6", "space_group": "P312", "property": "refractive index and optical absorption", "method": {"name": "r²SCAN by independent particles, moved to HSE06's gap, without excitons, local fields, phonons or spin–orbit coupling", "program": "dft", "known_error": "In our tests on 54 crystals with direct gaps over 1.2 eV, it missed the refractive index measured below the gap by 3% on average, while Abbe numbers were about a quarter too high, and absorption near the edge was often only half the measured."}, "notes": ["If p, d or f levels of Bi and Te form a band edge, spin–orbit coupling mixes them, which can brighten a weak or forbidden transition, though not one that parity forbids, and can shrink the spread between polarisations.", "The onsets share the error of HSE06's gap. In our tests on 150 semiconductors to which it gave 1 to 4 eV, HSE06 missed the measured gap by 0.3 eV on average, and was up to about 1 eV too narrow in ionic ones.", "The remaining notes are on the crystal's structure and ground state.", "The gap in r²SCAN is typically 20 to 30% too narrow, by our tests."], "values": {"refractive_index_at_long_wavelengths": 1.83, "electronic_permittivity": 3.34, "refractive_index_at_589_nm": 1.89, "refractive_index_at_589_nm_by_polarisation": {"across c": 1.92, "along c": 1.81}, "birefringence_at_long_wavelengths": 0.092, "birefringence_at_589_nm": 0.108, "abbe_number": 18, "onset_of_direct_absorption_at_1_per_μm_eV": 3.63, "onset_above_band_gap_eV": 0.61, "onset_of_direct_absorption_at_10_per_μm_eV": 3.92, "direct_absorption_at_589_nm_per_μm": 0, "efficiency_of_an_ideal_solar_cell_0.5_μm_thick_by_direct_absorption_percent": 1.1}, "structure": {"cell": {"a": 5.43, "c": 6.798}, "sites": [["Cs", "1a", 0, 0, 0], ["Bi", "1d", "1/3", "2/3", 0.5], ["Te", "1f", "2/3", "1/3", 0.5], ["O", "6l", 0.3975, 0.0234, 0.6667]], "relaxed_in": "r²SCAN", "starting_structure": "a calculated one from the Alexandria database"}, "ground_state": {"method": "r²SCAN", "program": "dft", "energy_above_hull_meV_per_atom": 27, "magnetic_order": "none"}, "notes_on_the_results": {"notes": ["Every transition is moved up by 0.93 eV, which makes the least direct gap 3.15 eV, as in HSE06. The band gap in HSE06 is 3.02 eV, and without phonons nothing is absorbed between the two.", "The transition across r²SCAN's least direct gap, at Γ, is forbidden or nearly so: its Kane energy 2|p|²/m is under 0.01 eV. The first transition at that point whose mean Kane energy is 1 eV or more lies 0.66 eV higher.", "Direct absorption that is under 1 per μm, but can still matter in a thick piece, begins at the least direct gap of 3.15 eV.", "Some polarisation reaches 1 per μm at 3.53 eV, and at 3.71 eV all of them do, a spread of 0.18 eV. By axis, it is first reached at 3.53 eV across c and 3.71 eV along c.", "Up to 10 eV, the mean ε₂, smoothed by 0.1 eV, has peaks of 3.2 at 4.7 eV, 3.7 at 7.0 eV and 3.6 at 9.6 eV.", "Sunlight (AM1.5G) offers 1.7 mA/cm² above the band gap of 3.02 eV, of which a film 500 nm thick on a mirror, with no reflection at its front, absorbs 0.5 by direct transitions. With only the radiative loss of a perfect absorber with that gap, a film's efficiency would be 1.1%.", "The remaining notes are on the crystal's structure and ground state.", "The crystal lies 27 meV per atom above another structure of this formula, one from our own calculations in space group Imma."]}, "run_times": {"this_property": ["HSE06 single point with band energies (9 atoms, 81 k-points, bands at 4 k-points): 16 s on 16 vCPUs (AMD EPYC).", "r²SCAN single point with independent-particle optics (9 atoms, 100 k-points, 73 bands, k·p interpolation between the k-points): 25 s on 4 vCPUs (Intel Xeon).", "r²SCAN single point with independent-particle optics (9 atoms, 100 k-points, 1 k-point for the optics, 15 empty bands): 11 s on 4 vCPUs (Intel Xeon).", "Together these used 6.7 vCPU-minutes."]}}